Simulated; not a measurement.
{"formula": "Ti4Sn2BN", "space_group": "P-3m1", "property": "relaxed structure and formation energy", "method": {"name": "r²SCAN", "program": "dft", "known_error": "On alloys and other crystals with few anions or none in our tests, it missed measured formation enthalpies by 0.05 eV per atom and volumes by 1.5% on average. Its competing phases and elements may have used any of our builds. Put on one zero, their energies agreed within 0.13 meV per atom in nine of ten, but about one magnetic run in fifty ended in another state."}, "notes": ["A learned potential took the relaxation's first steps, and DFT finished it. No distortion of lower symmetry was looked for, except any that an order of spins or orbitals brings, so the crystal may be unstable against one.", "The values with spin–orbit coupling rest on a further run, with no atom moved. All the others leave it out.", "The hull is built from a list of measured and predicted phases of these elements, in the same method. Most of those were relaxed by a learned potential and then loosely by DFT, which in a few left the potential's cell as it was.", "In our tests the cohesive energies of 22 transition metals missed by 0.4 eV per atom on average, and a compound carries its elements' errors in proportion.", "The states at the Fermi level are averaged over about 0.1 eV.", "A label such as Ti1 counts that element's sites, in the structure's order.", "Our list of phases has no other structure of this formula, so none was compared."], "structure": {"cell": {"a": 3.202, "c": 13.675}, "sites": [["Ti", "2d", "1/3", "2/3", 0.0858], ["Ti", "2d", "1/3", "2/3", 0.4244], ["Sn", "2d", "1/3", "2/3", 0.7445], ["B", "1a", 0, 0, 0], ["N", "1b", 0, 0, 0.5]], "relaxed_in": "r²SCAN", "before_relaxation": {"source": "a calculated one from the Open Quantum Materials Database", "space_group": "P-3m1", "cell": {"a": 3.209, "c": 13.689}, "sites": [["Ti", "2d", "1/3", "2/3", 0.0858], ["Ti", "2d", "1/3", "2/3", 0.4244], ["Sn", "2d", "1/3", "2/3", 0.7451], ["B", "1a", 0, 0, 0], ["N", "1b", 0, 0, 0.5]]}}, "values": {"formation_energy_eV_per_atom": -0.86, "energy_above_hull_meV_per_atom": 70, "cohesive_energy_eV_per_atom": 5.39, "band_gap_eV": 0.0, "states_at_fermi_level_per_eV_per_atom": 0.44, "unenhanced_sommerfeld_coefficient_mJ_per_K2_per_mol_of_atoms": 1.04, "density_g_per_cm3": 6.21, "volume_Å3_per_atom": 15.18, "magnetic_order": "none", "formation_energy_with_spin_orbit_eV_per_atom": -0.86, "band_gap_with_spin_orbit_eV": 0.0, "states_at_fermi_level_with_spin_orbit_per_eV_per_atom": 0.44, "dimensions_of_bonding": 3, "is_polar": false, "nearest_neighbours_Å": {"Ti–N": 2.12, "Ti–B": 2.19, "Ti–Sn": 2.96}, "neighbours": {"Ti1": "3 B at 2.19 Å, 3 Sn at 2.97 Å and 9 Ti (3 at 2.99 and 6 at 3.20 Å)", "Ti2": "3 N at 2.12 Å, 9 Ti (3 at 2.77 and 6 at 3.20 Å) and 3 Sn at 2.96 Å", "Sn": "6 Ti (3 at 2.96 and 3 at 2.97 Å) and 6 Sn at 3.20 Å [anticuboctahedron]", "B": "6 Ti at 2.19 Å [BTi₆ octahedron, angles 86 to 94°]", "N": "6 Ti at 2.12 Å [NTi₆ octahedron, angles 82 to 98°]"}, "lowest_mixture_of_other_formulas": [{"formula": "Ti3SnN", "space_group": "Cmcm", "share_of_atoms": 0.533, "formation_energy_eV_per_atom": -1.076, "structure_is_from": "OQMD"}, {"formula": "Ti2Sn3", "space_group": "Cmce", "share_of_atoms": 0.239, "formation_energy_eV_per_atom": -0.303, "structure_is_from": "the Materials Project"}, {"formula": "TiB2", "space_group": "P6/mmm", "share_of_atoms": 0.188, "formation_energy_eV_per_atom": -1.115, "structure_is_from": "the Materials Project"}, {"formula": "Ti6N5", "space_group": "C2/m", "share_of_atoms": 0.04, "formation_energy_eV_per_atom": -1.854, "structure_is_from": "Alexandria"}], "energy_above_that_mixture_meV_per_atom": 70}, "notes_on_the_results": {"notes": ["Through its 3 N, Ti2 shares edges with 3 Ti, and corners with 9 Ti (Ti–N–Ti 98 to 180°). That count leaves out Sn and B.", "The formation energy is relative to ω-Ti (lower in r²SCAN than its usual form), grey Sn, α-rhombohedral B and N₂ molecules.", "No lower state came from starting with parallel or opposed spins. The first, coarse run had moments, which died in the relaxation."]}, "run_times": {"relaxation_and_ground_state": ["The learned potential PET-MAD, first guess at the structure, which DFT may not use (8 atoms): 13 s on 4 vCPUs (AMD EPYC).", "r²SCAN single point, 8 runs: from 5 s (8 atoms, 288 k-points, light settings) to 20 s (16 atoms, 144 k-points, spin-polarised, light settings) on 4 vCPUs (AMD EPYC), summing to 82 s.", "r²SCAN single point, 2 runs (16 atoms, 144 k-points, spin-polarised, light settings): 9 to 23 s each on 16 vCPUs.", "r²SCAN relaxation, 2 runs (8 atoms, 432 k-points, spin-polarised, 6 steps): 7 to 10 s each on 16 vCPUs (AMD EPYC).", "r²SCAN single point with band energies (8 atoms, 432 k-points, bands at 221 k-points): 7 s on 16 vCPUs (Intel Xeon).", "r²SCAN single point with density of states (8 atoms, 225 k-points, 1,800-point k-mesh for the density of states): 13 s on 4 vCPUs (AMD EPYC).", "r²SCAN+SOC single point with density of states (8 atoms, 225 k-points, 1,800-point k-mesh for the density of states): 19 s on 16 vCPUs (Intel Xeon).", "Together these used 27 vCPU-minutes."]}}